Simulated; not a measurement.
{"formula": "LaPdIn4", "space_group": "Cmcm", "property": "surface energy and work function", "of": {"face": "(0 1 0)", "terminations": ["2 In, with In at 1.19 Å beneath it as cut", "In, with La at 0.84 Å beneath it as cut"]}, "method": {"name": "r²SCAN on a slab", "program": "dft", "known_error": "In our r²SCAN tests, work functions were 0.2 eV too low on average and up to 0.7 (37 faces of 16 crystals), and five elements' mean surface energies within 21% of measurement; compounds' are untested."}, "notes": ["The surface stress is rough: in our test on one face of a metal, it went from 0.8 to 1.9 N/m with the mesh and the thickness.", "The cut breaks 17.7 In–In (3.17 to 3.18 Å) and 17.7 La–In (3.23 to 3.58 Å) bonds per nm², for the two new faces together.", "The slab's two sides differ, so its energy and stress are their means, and any pair of numbers is in the order of the terminations.", "The slab is bare and stoichiometric. A learned potential (PET-OMat) chose its cut and starting positions, from which r²SCAN relaxed it, with its middle held. A reconstruction may have been missed, and no other thickness was tried."], "values": {"mean_surface_energy_J_per_m2": 0.89, "work_function_eV": [4.06, 3.88], "mean_tensile_surface_stress_averaged_over_directions_N_per_m": 0.8, "outer_atoms_move_out_from_slab_middle_A": [{"In": -0.21}, {"In": 0.06}]}, "structure": {"cell": {"a": 4.593, "b": 17.072, "c": 7.385}, "sites": [["La", "4c", 0, 0.3809, 0.25], ["Pd", "4c", 0, 0.725, 0.25], ["In", "4a", 0, 0, 0], ["In", "4c", 0, 0.5699, 0.25], ["In", "8f", 0, 0.1844, 0.05]], "relaxed_in": "r²SCAN", "starting_structure": "a calculated one from the Open Quantum Materials Database", "slab": {"atoms": 24, "thickness_A": 17.1, "surface_cell": {"a": 4.59, "b": 7.39, "gamma": 90.0}}}, "ground_state": {"method": "r²SCAN", "program": "dft", "energy_above_hull_meV_per_atom": 0, "magnetic_order": "none"}, "notes_on_the_results": {"notes": ["Another cut of this face gives 0.84 J/m²."]}, "run_times": {"this_property": ["The learned potential PET-OMat, first guess at the structure, which DFT may not use (12 atoms): 12 s on 4 vCPUs (AMD EPYC).", "The learned potential PET-OMat, screening and relaxations of candidate slabs, 3 runs (at most 112 atoms): from 41 s (1 face) to 5.0 min (14 faces) on 16 vCPUs (AMD EPYC), summing to 6.4 min.", "r²SCAN relaxation in a fixed cell, 4 runs (cell with vacuum): from 69 s to 3.2 min (both of those: 48 atoms, 20 k-points, 6 steps) on 16 vCPUs (Intel Xeon), summing to 7.0 min.", "r²SCAN single point, 8 runs: from 48 s (12 atoms, 768 k-points) to 1.8 min (60 atoms, 32 k-points, cell with vacuum) on 16 vCPUs, summing to 10 min.", "Together these used 6.3 vCPU-hours.", "These runs were for 4 cuts of its faces together."]}}